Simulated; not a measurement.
{"property": "formation energy and charge levels of a defect in a 2D semiconductor or insulator", "host": "monolayer PdS₂ (pentagonal)", "formula": "PdS2", "defect": "an adatom of Na", "symbol": "Na_ad", "series": ["Adatoms on monolayer PdS₂, with what is put in changing", "Monolayers with Na as an adatom, with the host changing"], "method": "Plane-wave PAW DFT in our DFT code, on a free-standing monolayer that repeats only in its plane, with no symmetry and no vibrations. r²SCAN+rVV10 made 86 rough relaxations in a cell of 48 sites at one k-point, from different sites, remade bonds, random moves and net spins, and from the lowest neutral shapes among 120 relaxations in a learned potential. The search had no starts from the learned potential PET-MAD. In 3,051 other cases its starts gave a neutral form over 0.1 eV (4% of a typical gap) below the other first starts' in 1.0%, and such a form of another defect in 2.4%. That test covered only neutral states. r²SCAN+rVV10 relaxed the lowest few at each charge in the main cell of 72 sites at Γ, and HSE06, which has no dispersion here, relaxed the lowest few of those, and each charge's shape at the next. r²SCAN+rVV10 also tried HSE06's lowest. rev-vdW-DF2 relaxed only r²SCAN+rVV10's lowest, or failing that HSE06's. Each of these three functionals has its own lattice, which is held. Forces were brought under 0.025 eV/Å. The charges from −2 to +2 were tried. The screened hybrid is a single point on HSE06's structure. It is r²SCAN with a share of exact exchange that follows the sheet's calculated screening, from 7% at short range to 100% at long range. Spin–orbit coupling is only in the values that name it, which are single points with any moment along the normal. Each listed charge's lowest state in the main cell was tested by our DFT code's search for lower electronic states. A charged cell is corrected to a lone defect by our own form of the dielectric-slab correction (after Komsa and others, Phys. Rev. X 4, 031044), with r²SCAN+rVV10's static polarisabilities and the far atoms' potentials. The large cell has 180 sites.", "lab_check_and_known_error": "This kind missed its lab check for levels, sites and ionisation energies, and passed it for the type of doping. The levels were measured by tunnelling in Mo and W dichalcogenides on substrates, while these sheets are free, and are themselves uncertain by 0.1 to 0.35 eV. With spin–orbit shifts added, HSE06's one-electron levels missed 21 measured depths by 0.30 eV on average (14% of the gap, against a mark of 10%), mostly by being shallower, and ordered 87% of clearly different pairs rightly. Its charge transition levels missed 12 by 0.29 eV (15%), the screened hybrid's by 0.27 (14%), and both ordered only 55% rightly. HSE06 had the measured type of doping in 24 of 26 cases, and the site, shape or spin in 10 of 14, some of them measured on thicker crystals, and two hosts' ionisation energies missed by 3% on average. Before doubtful measurements were set aside those were 25 of 29, 10 of 15 and, for three hosts, 6%. No formation energy was checked against a measurement. In r²SCAN+rVV10, and mostly in Mo and W dichalcogenides, a cell about twice as large moved formation energies and levels by 0.02 eV on average (under 1% of the mean energy or gap), though a shallow carrier's can move by 0.2. In that functional VASP repeated 49 formation energies to 0.02 eV on average (0.7% of their mean size), and 99 levels to under 0.01 eV (0.3% of the gap). In 59 cases from across this kind, a search with three times the starts found an HSE06 state that was over 0.1 eV lower (4% of a typical gap) at 10 of 195 charges, by up to 0.85 eV, though at none in a Mo or W dichalcogenide.", "definitions": "A defect counts as named while its guests stay near their sites and no other atom leaves its own by most of a bond. Other defects of the same atoms, such as swaps, weren't searched in full. Charge transition levels are thermodynamic, between the lowest shapes and spins found at each charge, and include the weakly screened energy of charging a sheet in vacuum. Of the band gaps, only the screened hybrid's and G₀W₀'s have that energy too, so a level just beyond another method's edge (a negative depth) can be inside a free sheet's gap. The screened hybrid's depths can be a few tenths of an eV too large, as its gap is mostly wider than G₀W₀'s and lacks spin–orbit coupling. A substrate or a dielectric would narrow the gap, and make donors and acceptors shallower. A carrier spreads over the cell if its mean weight on the outer half of the atoms is over 60% of that on all. A charge that is only such a carrier isn't counted, and a method that doesn't hold a charge has no value for its levels. A defect that is positive at mid-gap acts as a donor, and one that is negative as an acceptor, while a neutral one may still be a deep trap. There two charges are given where a level lies within 0.1 eV, and a neutral defect's spread carrier counts as given up. The screening length is 2π times the in-plane polarisability. One-electron levels are Kohn–Sham eigenvalues above that method's valence band, aligned by the far atoms with no charge correction. They're among the ten bands on either side of the last filled one, less those that spread over the cell. Without spin or spin–orbit coupling each holds two electrons. HSE06's solid reservoirs have r²SCAN+rVV10's cells, which are scaled to its own minimum unless they hold layers, chains or molecules. In a limit that is rich in one of the host's elements, the monolayer sets the other's, and no further compound is considered. A method in which the monolayer is unstable against its elements has no such limits. Heights count from the bent sheet, and nearest atoms are in Å from the defect's middle, with z along the normal. Moments are Hirshfeld's. A small v is a vacancy.", "notes": ["HSE06 suits metals poorly, so its formation energies that rest on metallic Pd are less sure, though the levels don't rest on that. In HSE06, r²SCAN+rVV10 and rev-vdW-DF2 that metal has a cohesion of about 3.0, 4.4 and 4.0 eV an atom.", "At the charge +2, r²SCAN+rVV10 didn't hold a further hole at the defect.", "At the charge -2, r²SCAN+rVV10 didn't hold a further electron at the defect.", "In HSE06 the charge -1 is stable over less than 0.15 eV, which is within the method's error."], "host_values": {"lattice_constants_Å": {"HSE06": [5.427, 5.524], "r²SCAN+rVV10": [5.407, 5.526], "rev-vdW-DF2": [5.435, 5.551]}, "bonds_in_HSE06_Å": {"S–S": [2.08], "Pd–S": [2.31, 2.32]}, "band_gap_eV": {"HSE06": 2.19, "screened hybrid": 2.76, "r²SCAN+rVV10": 1.44, "rev-vdW-DF2": 1.3, "r²SCAN+rVV10 with spin–orbit coupling": 1.41, "G₀W₀ from r²SCAN, on HSE06's structure": 2.49}, "valence_band_from_the_vacuum_eV": {"HSE06": -6.2, "screened hybrid": -6.53, "r²SCAN+rVV10": -5.75, "rev-vdW-DF2": -5.78, "r²SCAN+rVV10 with spin–orbit coupling": -5.75}, "static_screening_length_in_r²SCAN+rVV10_Å": 24.8, "formation_energy_eV_per_formula_unit": {"HSE06": -1.29, "r²SCAN+rVV10": -0.65, "rev-vdW-DF2": -0.58}}, "formation_energy_when_neutral_eV": {"from bcc Na": {"HSE06": -0.31, "r²SCAN+rVV10": -0.58, "rev-vdW-DF2": -0.52, "r²SCAN+rVV10 in the large cell": -0.57}}, "energy_released_as_the_free_neutral_atom_joins_the_sheet_eV": {"HSE06": 1.36, "r²SCAN+rVV10": 1.72, "rev-vdW-DF2": 1.54, "r²SCAN+rVV10 in the large cell": 1.71}, "charge_with_the_Fermi_level_at_mid_gap": {"HSE06": "+1", "screened hybrid": "+1", "r²SCAN+rVV10": "+1", "rev-vdW-DF2": "+1"}, "charges_stable_within_the_gap": {"HSE06": [1, 0, -1], "screened hybrid": [1, 0, -1]}, "charge_transition_levels": [{"transition": "(+1/0)", "from_the_vacuum_eV": {"HSE06": -4.73, "screened hybrid": -4.79, "r²SCAN+rVV10": -4.82, "rev-vdW-DF2": -4.97, "r²SCAN+rVV10 with spin–orbit coupling": -4.81, "r²SCAN+rVV10 in the large cell": -4.79}, "above_the_valence_band_eV": {"HSE06": 1.47, "screened hybrid": 1.74, "r²SCAN+rVV10": 0.94, "rev-vdW-DF2": 0.81, "r²SCAN+rVV10 with spin–orbit coupling": 0.93, "r²SCAN+rVV10 in the large cell": 0.96}, "below_the_conduction_band_eV": {"HSE06": 0.72, "screened hybrid": 1.02, "r²SCAN+rVV10": 0.5, "rev-vdW-DF2": 0.49, "r²SCAN+rVV10 with spin–orbit coupling": 0.48, "r²SCAN+rVV10 in the large cell": 0.48}}, {"transition": "(0/-1)", "from_the_vacuum_eV": {"HSE06": -4.04, "screened hybrid": -4.14, "r²SCAN+rVV10": -4.09, "rev-vdW-DF2": -4.25, "r²SCAN+rVV10 with spin–orbit coupling": -4.1, "r²SCAN+rVV10 in the large cell": -4.11}, "above_the_valence_band_eV": {"HSE06": 2.17, "screened hybrid": 2.39, "r²SCAN+rVV10": 1.66, "rev-vdW-DF2": 1.53, "r²SCAN+rVV10 with spin–orbit coupling": 1.64, "r²SCAN+rVV10 in the large cell": 1.64}, "below_the_conduction_band_eV": {"HSE06": 0.02, "screened hybrid": 0.37, "r²SCAN+rVV10": -0.22, "rev-vdW-DF2": -0.23, "r²SCAN+rVV10 with spin–orbit coupling": -0.23, "r²SCAN+rVV10 in the large cell": -0.2}}], "agreement_of_the_methods": "HSE06, r²SCAN+rVV10 and rev-vdW-DF2 agree on the sign of the formation energy from the elements, and span 0.27 eV, or 47% of the largest. HSE06, screened hybrid, r²SCAN+rVV10 and rev-vdW-DF2 agree on its charge at mid-gap. From the vacuum, the 4 functionals' (+1/0) levels span 0.24 eV, or 11% of HSE06's gap. From the vacuum, the 4 functionals' (0/-1) levels span 0.21 eV, or 10% of HSE06's gap.", "states": [{"charge": 1, "method": "HSE06", "net_spin_μB": 0, "structure": "One Na lies 1.67 Å beyond the sheet's outer plane of atoms, in a hollow, with 3 S at 2.91, 2.93 and 3.06 Å and 2 Pd at 3.08 Å.", "Bader_charges_e": ["Na +0.91"], "one_electron_levels_in_the_gap_eV": {"HSE06": ["2.11 (×2): empty, 53% on S, 47% on Pd"], "r²SCAN+rVV10 with spin–orbit coupling": ["1.36 (×4): empty"]}, "charge_correction_eV": 0.88, "nearest_atoms": ["Na 0.00 0.00 2.23", "S -1.65 -1.72 0.57", "S 2.16 1.02 0.54", "S -0.54 -0.51 -0.74", "Pd 1.62 -1.13 -0.12", "Pd -1.11 1.65 -0.12"]}, {"charge": 0, "method": "HSE06", "net_spin_μB": 1, "structure": "One Na lies 1.47 Å beyond the sheet's outer plane of atoms, in a hollow, with 2 Pd at 2.83 and 3.09 Å and 3 S at 2.90 (×2) and 2.98 Å. The sheet bends by 0.3 Å across the cell.", "largest_moments_μB": ["Pd 0.46", "S 0.09", "S 0.08", "S 0.08", "S 0.07"], "Bader_charges_e": ["Na +0.89"], "one_electron_levels_in_the_gap_eV": {"HSE06": ["1.59: up, filled, 58% on S, 42% on Pd"], "r²SCAN+rVV10 with spin–orbit coupling": ["1.34: filled", "1.41: empty"]}, "nearest_atoms": ["Na 0.00 0.00 1.88", "Pd -1.06 1.43 -0.32", "S 2.23 0.82 0.25", "S -1.56 -1.96 0.42", "S -0.47 -0.81 -0.95", "Pd 1.69 -1.38 -0.31", "S -3.20 0.78 0.58"], "next_states_found": [{"higher_by_eV": {"HSE06": 0.05}, "net_spin_μB": 1, "structure": "One Na lies 1.47 Å beyond the sheet's outer plane of atoms, with 3 S at 2.70, 2.97 and 2.99 Å and 2 Pd at 2.97 and 2.99 Å. Of the host's atoms, these have drawn apart: S–S from 2.08 to 2.72 Å. The sheet bends by 0.3 Å across the cell."}]}, {"charge": -1, "method": "HSE06", "net_spin_μB": 0, "structure": "One S lies 0.91 Å outwards and 0.57 Å sideways from a site of S, with 2 Pd at 2.33 Å and 1 Na at 2.59 Å. From it, that site's other neighbours are 1 S at 3.62 Å. One Na lies 1.26 Å beyond the sheet's outer plane of atoms, with 3 S at 2.59, 2.84 and 3.17 Å and 2 Pd at 2.84 and 2.97 Å. The sheet bends by 0.5 Å across the cell.", "Bader_charges_e": ["S -0.68", "Na +0.85"], "one_electron_levels_in_the_gap_eV": {"HSE06": ["0.06: filled, 63% on S, 36% on Pd", "0.13: filled, 69% on S, 31% on Pd", "0.29: filled, 73% on S, 24% on Pd", "0.87: filled, 80% on S, 18% on Pd"], "r²SCAN+rVV10 with spin–orbit coupling": ["0.07 (×2): filled", "0.10 (×2): filled", "0.24 (×2): filled", "0.81 (×2): filled"]}, "charge_correction_eV": 0.69, "nearest_atoms": ["S -0.94 -0.88 1.73", "Na 0.94 0.88 1.83", "Pd -0.05 -2.76 0.64", "Pd -2.63 -0.04 0.36", "S 0.81 0.72 -1.01", "Pd 2.85 0.09 -0.12", "S -2.18 -3.46 1.13", "Pd 0.18 2.82 -0.29", "S 2.02 -2.05 -0.25", "S -1.87 2.14 0.64", "S 3.39 2.26 0.34", "S -3.14 -2.20 -0.22"], "next_states_found": [{"higher_by_eV": {"HSE06": 0.42}, "net_spin_μB": 2, "structure": "One Na lies 1.32 Å beyond the sheet's outer plane of atoms, in a hollow, with 3 S at 2.80, 2.82 and 2.95 Å and 2 Pd at 2.85 and 2.91 Å. The sheet bends by 0.5 Å across the cell."}]}], "lowest_neutral_shapes_of_the_search": [{"method": "r²SCAN+rVV10, roughly, in the small cell", "above_the_lowest_eV": 0.0, "net_spin_μB": 1, "structure": "One Na lies 1.45 Å beyond the sheet's outer plane of atoms, with 3 S at 2.70, 2.92 and 2.99 Å and 2 Pd at 2.96 Å. Of the host's atoms, these have drawn apart: S–S from 2.10 to 2.74 Å. The sheet bends by 0.2 Å across the cell."}, {"method": "r²SCAN+rVV10, roughly, in the small cell", "above_the_lowest_eV": 0.0, "net_spin_μB": 1, "structure": "One Na lies 1.50 Å beyond the sheet's outer plane of atoms, in a hollow, with 3 S at 2.86 (×2) and 2.97 Å and 2 Pd at 2.89 and 3.03 Å. The sheet bends by 0.2 Å across the cell."}], "run_times": ["r²SCAN+rVV10 single point in our DFT code (48 atoms): 17 s on 4 vCPUs (AMD EPYC).", "r²SCAN+rVV10 rough relaxations of the search, up to eight in turn, in our DFT code, 16 runs (49 atoms): 120 to 3,099 s each on 4 vCPUs (AMD EPYC 9755).", "relaxations with a learned potential, and not DFT (49 atoms): 9 s on one shared H100.", "r²SCAN+rVV10 single point in our DFT code, 5 runs (72 to 73 atoms): 18 to 103 s each on 16 vCPUs (AMD EPYC, AMD EPYC 9755).", "r²SCAN+rVV10 relaxation in our DFT code, 8 runs (73 atoms): 62 to 275 s each on 16 vCPUs (AMD EPYC 9755).", "HSE06 single point in our DFT code (72 atoms): 10 s on one H200.", "HSE06 relaxation in our DFT code, 9 runs (73 atoms): 11 to 28 s each on one H100.", "HSE06 search for a lower electronic state in our DFT code, 4 runs (73 atoms): 22 to 27 s each on one H100.", "r²SCAN+rVV10 search for a lower electronic state in our DFT code, 4 runs (73 atoms): 184 to 294 s each on 16 vCPUs (AMD EPYC 9755).", "screened hybrid single point in our DFT code (72 atoms): 20 s on one H100.", "screened hybrid single point with a search for a lower electronic state in our DFT code, 3 runs (73 atoms): 32 to 56 s each on one H100.", "rev-vdW-DF2 single point in our DFT code (72 atoms): 16 s on 16 vCPUs (AMD EPYC).", "rev-vdW-DF2 relaxation with a search for a lower electronic state in our DFT code, 3 runs (73 atoms): 71 to 246 s each on 16 vCPUs (AMD EPYC 9755).", "r²SCAN+rVV10 spin–orbit single point in our DFT code (72 atoms): 13 s on one H100.", "r²SCAN+rVV10 spin–orbit single point with a search for a lower electronic state in our DFT code, 3 runs (73 atoms): 13 to 27 s each on one H100.", "r²SCAN+rVV10 single point in our DFT code (180 atoms): 10 s on one H200.", "r²SCAN+rVV10 relaxation in our DFT code, 3 runs (181 atoms): 17 to 26 s each on one H100."]}